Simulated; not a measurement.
{"formula": "Ni2CoTeO6", "space_group": "R3", "property": "altermagnetism and spin splitting", "method": {"name": "r²SCAN+U (U = 2.4 eV on Ni and 2.3 eV on Co)", "program": "dft", "known_error": "Its classing of a given order agreed with a second analysis for all 137 antiferromagnets in our tests, so it is as sure as the calculated order and structure."}, "notes": ["The values leave out spin–orbit coupling.", "The remaining notes are on the crystal's structure and ground state.", "In our tests on oxides, the gap in r²SCAN with a U missed measured ones by 0.5 eV on average, and was about as often too wide as too narrow.", "r²SCAN+U can choose the wrong magnetic order, or give one to a crystal that really has none."], "structure": {"cell": {"a": 5.141, "c": 13.855}, "sites": [["Ni", "3a", 0, 0, 0], ["Ni", "3a", 0, 0, 0.4914], ["Co", "3a", 0, 0, 0.2054], ["Te", "3a", 0, 0, 0.6925], ["O", "9b", 0.0029, 0.7087, 0.6014], ["O", "9b", 0.028, 0.3372, 0.7619]], "relaxed_in": "r²SCAN+U (U = 2.4 eV on Ni and 2.3 eV on Co)", "starting_structure": "a calculated one from the Alexandria database"}, "values": {"is_altermagnet": false, "largest_spin_moment_within_a_sphere_μB": 2.59}, "ground_state": {"method": "r²SCAN+U", "program": "dft", "energy_above_hull_meV_per_atom": 0, "magnetic_order": "antiferromagnetic"}, "notes_on_the_results": {"notes": ["In the calculated order, spins are parallel out to 3.04 Å, and opposed in all of the Co–Ni1 pairs at 3.46 Å and in none of the Ni1–Ni2 pairs at 3.69 Å. An element's sites are numbered as they come in the structure. The real crystal's pattern can be another.", "It isn't an altermagnet, since a translation takes one spin's atoms to the other's, which makes the two spins' bands the same at every k-point. None of the orders that were searched is one."]}}